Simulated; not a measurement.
{"formula": "C19H16N2OS", "space_group": "P1", "property": "band gap under pressure", "method": {"name": "r²SCAN+rVV10, from cells of slightly less and more volume with the shape and atoms relaxed, at 0 K", "program": "dft", "known_error": "In our tests of r²SCAN on nine mostly stiff crystals without moments, the gap's dE/d ln V was on average 1.0 eV from the measured one and its dE/dP 7 meV per GPa, though a soft crystal's error per GPa can be many times that."}, "notes": ["Its molecules, chains or layers are only weakly bound to one another, so the modulus, and any slope per GPa, is rough.", "The remaining notes are on the crystal's structure and ground state.", "In a crystal of molecules, the gap in r²SCAN+rVV10 was typically 35 to 45% narrower than by G₀W₀ in our tests."], "structure": {"cell": {"a": 4.389, "b": 6.881, "c": 12.756, "alpha": 76.65, "beta": 87.67, "gamma": 85.85}, "sites": [["C", "1a", 0, 0, 0], ["C", "1a", 0.002, 0.238, 0.3586], ["C", "1a", 0.1258, 0.6887, 0.945], ["C", "1a", 0.151, 0.8077, 0.0219], ["C", "1a", 0.2776, 0.496, 0.963], ["C", "1a", 0.3244, 0.7298, 0.1148], ["C", "1a", 0.4447, 0.425, 0.0542], ["C", "1a", 0.4684, 0.5419, 0.1308], ["C", "1a", 0.4999, 0.7127, 0.4285], ["C", "1a", 0.513, 0.6737, 0.5519], ["C", "1a", 0.5353, 0.8848, 0.5731], ["C", "1a", 0.6356, 0.9963, 0.7381], ["C", "1a", 0.6772, 0.896, 0.3902], ["C", "1a", 0.7048, 0.9932, 0.4736], ["C", "1a", 0.8106, 0.9713, 0.2898], ["C", "1a", 0.8155, 0.9339, 0.839], ["C", "1a", 0.8311, 0.0637, 0.9093], ["C", "1a", 0.8664, 0.1637, 0.4592], ["C", "1a", 0.9732, 0.1428, 0.2746], ["H", "1a", 0.0231, 0.097, 0.0548], ["H", "1a", 0.0829, 0.2029, 0.1974], ["H", "1a", 0.1338, 0.3693, 0.346], ["H", "1a", 0.258, 0.4089, 0.9029], ["H", "1a", 0.2619, 0.743, 0.4035], ["H", "1a", 0.3404, 0.8209, 0.1732], ["H", "1a", 0.3071, 0.9588, 0.5774], ["H", "1a", 0.3124, 0.6018, 0.5919], ["H", "1a", 0.5599, 0.2767, 0.0687], ["H", "1a", 0.5947, 0.5824, 0.3999], ["H", "1a", 0.6016, 0.4815, 0.2021], ["H", "1a", 0.7209, 0.4311, 0.6349], ["H", "1a", 0.715, 0.2111, 0.8884], ["H", "1a", 0.7953, 0.895, 0.2247], ["H", "1a", 0.8255, 0.7483, 0.7002], ["H", "1a", 0.8924, 0.2369, 0.5246], ["O", "1a", 0.7849, 0.5567, 0.5895], ["N", "1a", 0.6814, 0.8716, 0.6736], ["N", "1a", 0.9594, 0.7548, 0.8552], ["S", "1a", 0.3965, 0.2024, 0.7127]], "relaxed_in": "r²SCAN+rVV10", "starting_structure": "a measured one from the Crystallography Open Database"}, "values": {"gap_slope_with_pressure_meV_per_GPa": -89.4, "gap_slope_with_log_volume_eV": 1.04, "least_direct_gap_slope_with_log_volume_eV": 1.01, "hydrostatic_bulk_modulus_GPa": 11.6}, "ground_state": {"method": "r²SCAN+rVV10", "program": "dft", "energy_above_hull_meV_per_atom": 185, "band_gap_eV": 2.01, "magnetic_order": "none"}, "notes_on_the_results": {"notes": ["With 2% less and more volume (steps of 0.02 in ln V), and the shape and atoms relaxed, the pressure changes by +0.25 and −0.21 GPa, which is a bulk modulus of 11.6 GPa. Each 1% of volume changes a by 0.60%, b by 0.27% and c by 0.20%, and the angles too.", "The r²SCAN+rVV10 gap changes by −21 meV when squeezed and by +21 meV when stretched, so dE/d ln V is 1.04 eV and dE/dP is −89.4 meV per GPa.", "The least direct gap changes by −20 meV when squeezed and by +20 meV when stretched, so its dE/d ln V is 1.01 eV and its dE/dP is −87.2 meV per GPa."]}, "run_times": {"this_property": ["r²SCAN+rVV10 relaxation in a fixed cell, 9 runs (39 atoms, 120 k-points): from 31 s (1 step) to 3.5 min (9 steps) on 16 vCPUs, summing to 15 min.", "r²SCAN+rVV10 single point with band energies, 3 runs (39 atoms, 30 k-points, bands at 62 k-points): 23 to 33 s each on 16 vCPUs (Intel Xeon), summing to 87 s.", "Together these used 4.4 vCPU-hours."]}}